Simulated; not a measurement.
{"formula": "InGaN2", "space_group": "Pmc2_1", "property": "spontaneous polarisation and its reversal", "method": {"name": "r²SCAN, by the Berry phase along a path from a relaxed non-polar structure, at 0 K", "program": "The DFT code, with our own scripts for that structure, the path, the branch and the barrier", "known_error": "In our tests on 22 ferroelectric phases, the polarisation at 0 K was typically 28% from the one measured at finite temperature and usually too high, by half or more in all five with barriers under 5 meV per atom. At worst it was 6.6 times the measured one in SrBi₂Ta₂O₉ and 3.5 times in Sn₂P₂S₆, or 1.9 and 2.3 times other published values, which we took up only after seeing those misses. No measurement tests the barrier or the field."}, "notes": ["The polarisation is the change from the reference, a non-polar structure halfway to the reversed crystal, on the one branch that the Berry phase follows over 7 points of a path from there to the crystal, which are interpolated and not relaxed. It is the charge that this route carries, and one that moves other atoms, or turns whole molecules, can give another size or the opposite sign.", "A reference has to be non-polar with this model's order of the atoms, which can rule out the usual route, so the disordered alloy's barrier may be far lower. Two orders of one nitride alloy gave us 169 and 404 meV per atom.", "The reference was relaxed with its symmetry held, and is given with its own axes, origin and order of sites.", "The shifts of the crystal's sites run from the reference to the crystal, and are measured from the mean of the N atoms.", "The reference is the top of the path. Another route could be easier.", "The ideal field comes from the path's steepest slope of the energy against the polarisation, with the whole crystal turning over at once. Real crystals switch at far lower fields, by moving the walls between domains, if they don't break down first.", "Of four far references that were found, DFT was given only the two that a learned potential, PET-OMat, chose after relaxing each itself. No value here is the potential's."], "caution": "Some of these results are doubtful; see the notes after them.", "values": {"spontaneous_polarisation_μC_per_cm2": 119, "switching_barrier_upper_bound_meV_per_atom": 216, "polar_well_depth_upper_bound_meV_per_atom": 216, "ideal_switching_field_upper_bound_MV_per_cm": 37.3, "its_components_along_the_axes_μC_per_cm2": {"c": -119}, "quanta_between_branches_μC_per_cm2": {"c": 81.8}, "shifts_along_the_polarisation_Å": {"In": 0.66, "Ga": 0.67, "N1": 0.11, "N2": -0.11}, "reference_band_gap_eV": 0.76, "reference_energy_above_the_crystal_meV_per_atom": 216, "reference_structure": {"space_group": "Pmma", "cell": {"a": 4.829, "b": 3.502, "c": 6.155}, "sites": [["In", "2e", 0.25, 0, 0.1694], ["Ga", "2f", 0.25, 0.5, 0.6601], ["N", "2e", 0.25, 0, 0.8157], ["N", "2f", 0.25, 0.5, 0.3531]]}}, "structure": {"cell": {"a": 3.344, "b": 5.855, "c": 5.452}, "sites": [["In", "2a", 0, 0.1736, 0], ["Ga", "2b", 0.5, 0.3394, 0.499], ["N", "2a", 0, 0.1838, 0.6014], ["N", "2b", 0.5, 0.3573, 0.1423]], "relaxed_in": "r²SCAN", "starting_structure": "an ordered model of a disordered alloy, made by putting other elements into a structure from the Materials Project or the Crystallography Open Database and relaxing it with the learned potential PET-OMat"}, "ground_state": {"method": "r²SCAN", "program": "dft", "energy_above_hull_meV_per_atom": 33, "magnetic_order": "none"}, "notes_on_the_results": {"notes": ["The path has a gap at every point that was calculated.", "The search went on to far references, which take a large shear, or a shift of over 1.2 Å for some atom or 0.56 Å as a root mean square. Their paths' values are printed only for comparison, since a real crystal may well not switch by so long a route.", "A far one, in space group C2/m, lies 371 meV per atom above the crystal. Its unrelaxed path's barrier is 699 meV per atom, and it carries 126 μC/cm².", "The remaining notes are on the crystal's structure and ground state.", "At its size, the gap in r²SCAN is typically 20 to 40% too narrow, by our tests, and can be under half the real one."]}, "run_times": {"this_property": ["r²SCAN relaxation, 4 runs (8 atoms): from 7 s (168 k-points, 3 steps) to 33 s (168 k-points, 26 steps) on 4 vCPUs (AMD EPYC), summing to 76 s.", "r²SCAN relaxation, 3 runs (8 atoms): from 4 s (216 k-points, 3 steps) to 14 s (168 k-points, 15 steps) on 16 vCPUs (AMD EPYC), summing to 26 s.", "r²SCAN single point, 2 runs (8 atoms): 7 s (360 k-points) and 9 s (432 k-points) on 4 vCPUs (AMD EPYC).", "r²SCAN single point with band energies, 3 runs (8 atoms): from 5 s (210 k-points, bands at 4 k-points) to 8 s (210 k-points, bands at 212 k-points) on 4 vCPUs (AMD EPYC), summing to 20 s.", "r²SCAN single point with band energies (8 atoms, 270 k-points, bands at 367 k-points): 8 s on 16 vCPUs (AMD EPYC).", "r²SCAN single point with Berry-phase polarisation, 8 runs (8 atoms): from 30 s (819 k-points) to 53 s (1,008 k-points) on 4 vCPUs (AMD EPYC), summing to 5.8 min.", "r²SCAN single point with Berry-phase polarisation, 9 runs (8 atoms, 1,008 k-points): 20 to 49 s each on 16 vCPUs, summing to 6.2 min.", "The learned potential PET-OMat, screening of polarisation-switching paths (8 atoms, 4 paths): 24 s on 4 vCPUs (AMD EPYC).", "Together these used 2.3 vCPU-hours."]}}